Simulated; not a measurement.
{"formula": "Hg2Ge2AsP3", "space_group": "C2", "property": "piezoelectric response", "method": {"name": "r²SCAN, from the Berry phases and stresses of strained cells, the Born charges and the vibrations at Γ, at 0 K", "program": "dft", "known_error": "In our tests of r²SCAN on three crystals like wurtzite, d₃₃ was 2 to 20% from the measured one, and a soft crystal's coefficients, or those whose electrons' and atoms' parts largely cancel, can be much further off."}, "notes": ["The values leave out spin–orbit coupling.", "The remaining notes are on the crystal's structure and ground state.", "The ground state's two gaps alone don't show whether spin–orbit coupling has inverted the bands."], "caution": "Some of these results are doubtful; see the notes after them.", "values": {"largest_longitudinal_e_C_per_m2": null, "largest_longitudinal_d_pC_per_N": null, "largest_shear_d_pC_per_N": null, "size_of_hydrostatic_d_pC_per_N": null, "largest_longitudinal_g_mV_m_per_N": null, "largest_thickness_coupling_k2_percent": null, "largest_shear_thickness_coupling_k2_percent": null, "largest_clamped_film_e31f_C_per_m2": null, "largest_harvesting_figure_GPa": null, "e_C_per_m2": null, "d_pC_per_N": null}, "structure": {"cell": {"a": 12.421, "b": 5.773, "c": 5.803, "beta": 117.37}, "sites": [["Hg", "4c", 0.1303, 0, 0.8684], ["Ge", "4c", 0.1263, 0.4854, 0.38], ["As", "2a", 0, 0.7164, 0], ["P", "2b", 0, 0.2701, 0.5], ["P", "4c", 0.2494, 0.2365, 0.282]], "relaxed_in": "r²SCAN", "starting_structure": "a calculated one from the Open Quantum Materials Database"}, "ground_state": {"method": "r²SCAN", "program": "dft", "energy_above_hull_meV_per_atom": 22, "magnetic_order": "none"}, "notes_on_the_results": {"notes": ["No reliable coefficients were found. A strained cell's Berry phase couldn't be found, as happens where a gap nearly closes.", "Its numbers would have been too unsure to count in any case. In r²SCAN the gap is only 0.09 eV, under our limit of 0.1 eV, below which the response to a field may not be converged.", "The remaining notes are on the crystal's structure and ground state.", "In r²SCAN, a gap as narrow as this crystal's is often half the real one, or less."]}, "run_times": {"this_property": ["r²SCAN DFPT Γ-point phonons, permittivity and Born charges with their ground state (8 atoms, 200 k-points, 7×7×7 k-mesh for the density and further k-points of its own for the field's response): 8.9 min on 4 vCPUs (AMD EPYC 9R45).", "r²SCAN single point with Berry-phase polarisation, 3 runs (8 atoms, 8×8×8 k-mesh): 41 to 55 s each on 16 vCPUs (AMD EPYC), summing to 2.4 min.", "r²SCAN single point with Berry-phase polarisation, stopped by an error, 2 runs (8 atoms, 8×8×8 k-mesh): 55 to 68 s each on 16 vCPUs (AMD EPYC).", "Together these used 1.8 vCPU-hours."]}}